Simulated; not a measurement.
{"formula": "ScAgSn", "space_group": "F-43m", "property": "optical response and colour of a metal", "method": {"name": "r²SCAN", "program": "dft", "known_error": "In our tests on 21 metals, its reflectance near 633 nm missed the measured one by 4 percentage points in the median, but by 19 to 28 in copper, TiN and AuAl₂, and in an earlier test by 38 in VN."}, "notes": ["The spectrum is that of independent particles, without local fields or spin–orbit coupling. The free electrons' damping isn't calculated, but taken as 0.1 eV. The transitions between bands are smeared by 0.1 eV, and their lifetimes, which would smooth peaks and dips, are left out.", "A reflectance is a flat surface's at normal incidence, and the colour is that of its mirror reflection in daylight. They and ε are means over polarisations. The film is free-standing and has that mean ε, and the sunlight is AM1.5G. The sphere is far smaller than the wavelength, and a value for a range is a mean over photon energy.", "r²SCAN puts the filled d bands of Ag too high, so any transitions from them begin too low, in a true metal by some tenths of an eV."], "caution": "Some of these results are doubtful; see the notes after them.", "structure": {"cell": {"a": 6.48}, "sites": [["Sc", "4a", 0, 0, 0], ["Ag", "4c", 0.25, 0.25, 0.25], ["Sn", "4b", 0.5, 0.5, 0.5]], "relaxed_in": "r²SCAN", "starting_structure": "a calculated one from the Alexandria database"}, "values": {"unscreened_plasma_energy_of_free_electrons_eV": null, "lowest_plasmon_eV": null, "interband_onset_eV": null, "reflectance_percent": {"450 nm": 51, "550 nm": 50, "633 nm": 50, "650 nm": 50}, "permittivity_at_633_nm": {"ε1": 14, "ε2": 22}, "interband_ε2": {"0.5 eV": 0.26, "0.75 eV": 0.13, "1 eV": 13, "1.25 eV": 18, "1.5 eV": 19, "2 eV": 22, "3 eV": 15, "5 eV": 7.8}, "colour_CIELAB": {"L*": 76, "a*": 0, "b*": 0, "C*": 0}, "sunlight_absorbed_by_an_opaque_piece_percent": 51, "daylight_through_a_10_nm_film_percent": 20, "absorption_of_a_small_sphere_in_water_um2_per_um3": {"400 to 700 nm": 11, "700 to 1350 nm": 2.6}, "mean_interband_ε2_from_800_to_2500_nm": 10}, "ground_state": {"method": "r²SCAN", "program": "dft", "energy_above_hull_meV_per_atom": 21, "magnetic_order": "none"}, "notes_on_the_results": {"notes": ["In this method it is a semimetal, whose few free carriers depend on how the Fermi level is smeared. Their plasma energy comes out about 1.1 eV, which is too rough to count as a value, and the plasmon gets none either.", "Up to 8 eV, the mean ε₂ of the transitions between bands has local peaks of 22 at 2.1 eV, 18 at 4.0 eV, 4.8 at 6.2 eV and 4.7 at 7.4 eV. It is already over 1 at 0.3 eV, the lowest energy that is looked at, so no onset is given. But it falls under 1 higher up. Counting only energies below 5 eV, it stays there longest from 0.31 eV, and that stretch ends at 0.84 eV.", "The absorption of a small sphere of it in water has no strong, clear peak between 0.5 and 5 eV, but rises to 69 μm² per μm³ by 5 eV. The sphere's plasmon needs ε₁ near −3.5 and a small ε₂.", "The remaining notes are on the crystal's structure and ground state.", "The crystal lies 21 meV per atom above another structure of this formula, one built by analogy with a form of LuAgSn, in space group P6_3mc.", "Another structure of this formula, a measured one (COD 4307155) in space group Ima2, lies 12 meV per atom below the crystal.", "The ground state's bands, in r²SCAN, touch or overlap only slightly, and that functional can close a real gap."]}, "run_times": {"this_property": ["r²SCAN single point with independent-particle optics (3 atoms, 1,024 k-points, 48 bands, k·p interpolation between the k-points): 27 s on 4 vCPUs (Intel Xeon)."]}}